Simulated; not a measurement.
{"formula": "LiSr3Be3(BO3)3F4", "space_group": "R3m", "property": "infrared spectrum", "method": {"name": "r²SCAN, from the harmonic vibrations at Γ and the Born charges", "program": "dft", "known_error": "In our tests of r²SCAN on 200 measured infrared and Raman lines of 41 crystals, half of the frequencies were within 1.6% and nine in ten within 7%, soft ones worst, but no intensity was compared with a measurement."}, "notes": ["By symmetry, the optical modes are 14A1 + 22E, seen in both Raman and infrared spectra; and 8A2, seen in neither.", "Only a few kinds of bond are examined in naming a mode's motion, so it may also stretch others.", "The lines are at their harmonic, transverse frequencies. Stability away from Γ wasn't calculated. Intensities are areas, averaged over directions and for a mole of the formula as it's written. A relative one has the largest as 100, and is null where symmetry forbids the line. Brackets give the direction of the field that is absorbed. Only the main shares of the kinetic energy are given.", "The remaining notes are on the crystal's structure and ground state.", "The gap in r²SCAN is typically 20 to 30% too narrow, by our tests."], "structure": {"cell": {"a": 10.45, "c": 8.321}, "sites": [["Li", "3a", 0, 0, -0.0008], ["Sr", "9b", 0.1329, 0.8671, 0.7229], ["Be", "9b", 0.2427, 0.7573, 0.0248], ["B", "9b", 0.1569, 0.8431, 0.2509], ["O", "9b", 0.2315, 0.7685, 0.2139], ["O", "18c", 0.0066, 0.2449, 0.2705], ["F", "3a", 0, 0, 0.3261], ["F", "9b", 0.2449, 0.7551, 0.562]], "relaxed_in": "r²SCAN", "starting_structure": "a calculated one from the Materials Cloud three-dimensional crystals database, as copied in the data set Massive Atomic Diversity"}, "values": {"infrared_active_lines": 36, "strongest_line_cm-1": 1267, "its_intensity_km_per_mol": 5252, "total_intensity_km_per_mol": 14320, "highest_polar_longitudinal_frequency_cm-1": 1386, "lines": [{"frequency_cm-1": 51, "symmetry": "A2", "relative_intensity": null, "raman_active": false, "kinetic_energy": "Sr 52%, O 45%"}, {"frequency_cm-1": 99, "symmetry": "E (⊥ c)", "relative_intensity": 2, "raman_active": true, "kinetic_energy": "Sr 51%, O 20%, F 17%"}, {"frequency_cm-1": 117, "symmetry": "E (⊥ c)", "relative_intensity": 0, "raman_active": true, "kinetic_energy": "Sr 75%"}, {"frequency_cm-1": 118, "symmetry": "A1 (∥ c)", "relative_intensity": 1, "raman_active": true, "kinetic_energy": "Sr 61%, O 15%"}, {"frequency_cm-1": 140, "symmetry": "E (⊥ c)", "relative_intensity": 5, "raman_active": true, "kinetic_energy": "Sr 68%, O 23%"}, {"frequency_cm-1": 155, "symmetry": "E (⊥ c)", "relative_intensity": 4, "raman_active": true, "kinetic_energy": "O 46%, F 30%, Sr 15%"}, {"frequency_cm-1": 158, "symmetry": "A1 (∥ c)", "relative_intensity": 5, "raman_active": true, "kinetic_energy": "Sr 67%, O 20%"}, {"frequency_cm-1": 161, "symmetry": "A2", "relative_intensity": null, "raman_active": false, "kinetic_energy": "O 50%, Sr 43%"}, {"frequency_cm-1": 178, "symmetry": "A2", "relative_intensity": null, "raman_active": false, "kinetic_energy": "F 70%, O 27%"}, {"frequency_cm-1": 202, "symmetry": "A1 (∥ c)", "relative_intensity": 1, "raman_active": true, "kinetic_energy": "F 63%, O 24%"}, {"frequency_cm-1": 206, "symmetry": "E (⊥ c)", "relative_intensity": 0, "raman_active": true, "kinetic_energy": "O 73%", "motion": "shifts BO₃ groups"}, {"frequency_cm-1": 221, "symmetry": "E (⊥ c)", "relative_intensity": 4, "raman_active": true, "kinetic_energy": "F 41%, O 27%, Sr 25%"}, {"frequency_cm-1": 221, "symmetry": "A1 (∥ c)", "relative_intensity": 0, "raman_active": true, "kinetic_energy": "F 58%, Sr 16%"}, {"frequency_cm-1": 225, "symmetry": "A2", "relative_intensity": null, "raman_active": false, "kinetic_energy": "O 59%, F 24%", "motion": "shifts BO₃ groups"}, {"frequency_cm-1": 247, "symmetry": "E (⊥ c)", "relative_intensity": 3, "raman_active": true, "kinetic_energy": "F 71%, O 22%"}, {"frequency_cm-1": 269, "symmetry": "E (⊥ c)", "relative_intensity": 0, "raman_active": true, "kinetic_energy": "O 77%", "motion": "turns BO₃ groups"}, {"frequency_cm-1": 305, "symmetry": "E (⊥ c)", "relative_intensity": 0, "raman_active": true, "kinetic_energy": "F 84%"}, {"frequency_cm-1": 322, "symmetry": "E (⊥ c)", "relative_intensity": 2, "raman_active": true, "kinetic_energy": "O 71%", "motion": "shifts BO₃ groups"}, {"frequency_cm-1": 331, "symmetry": "A1 (∥ c)", "relative_intensity": 5, "raman_active": true, "kinetic_energy": "F 75%, Li 23%"}, {"frequency_cm-1": 373, "symmetry": "A2", "relative_intensity": null, "raman_active": false, "kinetic_energy": "O 92%", "motion": "turns BO₃ groups"}, {"frequency_cm-1": 390, "symmetry": "A1 (∥ c)", "relative_intensity": 1, "raman_active": true, "kinetic_energy": "O 46%, F 30%"}, {"frequency_cm-1": 402, "symmetry": "E (⊥ c)", "relative_intensity": 2, "raman_active": true, "kinetic_energy": "O 65%, F 16%"}, {"frequency_cm-1": 429, "symmetry": "A1 (∥ c)", "relative_intensity": 3, "raman_active": true, "kinetic_energy": "Li 46%, F 37%"}, {"frequency_cm-1": 469, "symmetry": "A1 (∥ c)", "relative_intensity": 0, "raman_active": true, "kinetic_energy": "O 89%", "motion": "turns BO₃ groups"}, {"frequency_cm-1": 485, "symmetry": "E (⊥ c)", "relative_intensity": 6, "raman_active": true, "kinetic_energy": "F 42%, O 40%"}, {"frequency_cm-1": 499, "symmetry": "E (⊥ c)", "relative_intensity": 7, "raman_active": true, "kinetic_energy": "Li 77%, F 19%"}, {"frequency_cm-1": 508, "symmetry": "A2", "relative_intensity": null, "raman_active": false, "kinetic_energy": "O 64%, Be 32%", "motion": "bends BO₃ groups"}, {"frequency_cm-1": 560, "symmetry": "A1 (∥ c)", "relative_intensity": 1, "raman_active": true, "kinetic_energy": "O 65%, Be 29%", "motion": "bends BO₃ groups"}, {"frequency_cm-1": 572, "symmetry": "E (⊥ c)", "relative_intensity": 6, "raman_active": true, "kinetic_energy": "Be 66%, O 20%", "motion": "stretches Be–F"}, {"frequency_cm-1": 611, "symmetry": "E (⊥ c)", "relative_intensity": 0, "raman_active": true, "kinetic_energy": "O 79%", "motion": "bends BO₃ groups"}, {"frequency_cm-1": 684, "symmetry": "E (⊥ c)", "relative_intensity": 27, "raman_active": true, "kinetic_energy": "O 64%, Be 28%"}, {"frequency_cm-1": 730, "symmetry": "A1 (∥ c)", "relative_intensity": 0, "raman_active": true, "kinetic_energy": "B 62%, Be 22%, O 16%", "motion": "bends BO₃ groups"}, {"frequency_cm-1": 758, "symmetry": "E (⊥ c)", "relative_intensity": 2, "raman_active": true, "kinetic_energy": "B 44%, O 31%, Be 24%", "motion": "bends BO₃ groups"}, {"frequency_cm-1": 780, "symmetry": "E (⊥ c)", "relative_intensity": 11, "raman_active": true, "kinetic_energy": "O 39%, Be 34%, B 27%"}, {"frequency_cm-1": 834, "symmetry": "A1 (∥ c)", "relative_intensity": 2, "raman_active": true, "kinetic_energy": "Be 57%, O 30%"}, {"frequency_cm-1": 853, "symmetry": "A1 (∥ c)", "relative_intensity": 35, "raman_active": true, "kinetic_energy": "Be 65%, O 29%", "motion": "stretches Be–O"}, {"frequency_cm-1": 862, "symmetry": "E (⊥ c)", "relative_intensity": 11, "raman_active": true, "kinetic_energy": "Be 65%, O 32%", "motion": "stretches Be–O"}, {"frequency_cm-1": 867, "symmetry": "A2", "relative_intensity": null, "raman_active": false, "kinetic_energy": "Be 59%, O 39%", "motion": "stretches Be–O"}, {"frequency_cm-1": 991, "symmetry": "A1 (∥ c)", "relative_intensity": 0, "raman_active": true, "kinetic_energy": "O 93%", "motion": "stretches B–O symmetrically"}, {"frequency_cm-1": 1031, "symmetry": "E (⊥ c)", "relative_intensity": 9, "raman_active": true, "kinetic_energy": "O 73%, Be 27%", "motion": "stretches B–O symmetrically"}, {"frequency_cm-1": 1267, "symmetry": "E (⊥ c)", "relative_intensity": 100, "raman_active": true, "kinetic_energy": "B 75%, O 24%", "motion": "stretches B–O antisymmetrically"}, {"frequency_cm-1": 1274, "symmetry": "A1 (∥ c)", "relative_intensity": 2, "raman_active": true, "kinetic_energy": "B 72%, O 25%", "motion": "stretches B–O antisymmetrically"}, {"frequency_cm-1": 1308, "symmetry": "A2", "relative_intensity": null, "raman_active": false, "kinetic_energy": "B 75%, O 24%", "motion": "stretches B–O antisymmetrically"}, {"frequency_cm-1": 1343, "symmetry": "E (⊥ c)", "relative_intensity": 14, "raman_active": true, "kinetic_energy": "B 70%, O 30%", "motion": "stretches B–O antisymmetrically"}]}, "ground_state": {"method": "r²SCAN", "program": "dft", "energy_above_hull_meV_per_atom": 50, "magnetic_order": "none"}, "notes_on_the_results": {"notes": ["The Born charges, as means over directions and each element's atoms, are 1.09 for Li, 2.46 for Sr, 1.83 for Be, 1.96 for B, −1.68 for O and −1.19 for F. A line's dipole needn't follow from the mean Born charges, since their principal values run from 0.56 to 2.71 for B, from −2.48 to −1.07 for O and from −1.41 to −0.66 for F."]}, "run_times": {"this_property": ["r²SCAN DFPT Γ-point phonons, permittivity and Born charges with their ground state (23 atoms, 54 k-points, further k-points of its own for the field's response): 47 s on 16 vCPUs (AMD EPYC)."]}}